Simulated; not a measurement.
{"formula": "ScZrMnCo3", "space_group": "R3m", "property": "Bader charges", "method": {"name": "r²SCAN, with Bader's analysis of the density", "program": "our DFT code", "known_error": "In our tests on over 100 crystals, our DFT code's and VASP's mean charges of an element differed by 0.01 e in the median, and by about 0.3 e at most, in perchlorates, where our DFT code's match a calculation with all the electrons."}, "notes": ["A Bader charge is not an oxidation state: in a salt it's usually smaller, and in an alloy it also counts how the atoms share the space.", "Our own script averages the atoms' charges, and gives any maximum of the density on a bond between two like atoms of a non-metal or metalloid to those atoms.", "Electrons between the atoms, as in an electride, count as an atom's unless the density has a maximum there.", "The remaining notes are on the crystal's structure and ground state.", "r²SCAN puts the magnetic metals Cr, Fe and Co too low in energy beside many of their compounds, so one that has been made can seem unstable, most of all where that element is among its competing phases.", "r²SCAN can give a metal moments that are too large, or that the real one lacks, and can choose the wrong order."], "values": {"mean_charges_e": {"Sc": 1.45, "Zr": 1.33, "Mn": -0.22, "Co": -0.85}, "mean_basin_volumes_Å3": {"Sc": 10.7, "Zr": 14.6, "Mn": 14.1, "Co": 15.4}}, "structure": {"cell": {"a": 4.972, "c": 11.98}, "sites": [["Sc", "3a", 0, 0, 0], ["Zr", "3a", 0, 0, 0.2505], ["Mn", "3a", 0, 0, 0.6246], ["Co", "9b", 0.1674, 0.8326, 0.4584]], "relaxed_in": "r²SCAN", "starting_structure": "a calculated one, made by putting other elements into a structure from the Materials Project or the Crystallography Open Database and relaxing it with the learned potential PET-OMat"}, "ground_state": {"method": "r²SCAN", "program": "our DFT code", "energy_above_hull_meV_per_atom": 43, "magnetic_order": "ferrimagnetic"}, "run_times": {"this_property": ["Our DFT code, r²SCAN single point with Bader charges (6 atoms, 10×10×10 k-mesh, spin-polarised): 1.8 min on 4 vCPUs (AMD EPYC)."]}}